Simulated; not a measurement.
{"formula": "Sc6FeSn2", "space_group": "P-62m", "property": "electric field gradients and quadrupole couplings", "method": {"name": "r²SCAN", "program": "dft", "known_error": "In our tests on 74 crystals, none a known magnet or with a U, 83 quadrupole couplings lay typically 10% from the measured ones, but small ones can be far off, and in four salts with nearly degenerate d orbitals Fe's Mössbauer splittings were mostly 1.6 to 3 times too large."}, "notes": ["The gradients are for atoms at rest. Vzz is the tensor's principal value of largest size. A coupling is the size of eQVzz/h, for the isotope's tabulated quadrupole moment Q (Stone, IAEA, INDC(NDS)-0833, 2021). A site's number counts its element's sites in the structure's order.", "Spin–orbit coupling is left out, which can move the gradients at and beside Sn. In our tests it moved some heavy elements' by next to nothing, and Bi's in Bi₂Se₃ by over half.", "The gradients are those of the magnetic state, whose order, uneven filling of the orbitals or slight distortion can give a site a gradient or an asymmetry that the structure's symmetry forbids. Where it makes a site's atoms differ, the largest is given. An NQR line leaves out the hyperfine field of that order, which would split it.", "The remaining notes are on the crystal's structure and ground state.", "r²SCAN puts the magnetic metals Cr, Fe and Co too low in energy beside many of their compounds, so one that has been made can seem unstable, most of all where that element is among its competing phases.", "r²SCAN can give a metal moments that are too large, or that the real one lacks, and can choose the wrong order."], "caution": "Some of these results are doubtful; see the notes after them.", "structure": {"cell": {"a": 7.663, "c": 3.986}, "sites": [["Sc", "3f", 0.4015, 0, 0], ["Sc", "3g", 0.7638, 0, 0.5], ["Fe", "1a", 0, 0, 0], ["Sn", "2d", "1/3", "2/3", 0.5]], "relaxed_in": "r²SCAN", "starting_structure": "a calculated one from the Alexandria database"}, "values": {"sites": {"Sc1": {"Vzz_1e21_V_per_m2": -0.52, "asymmetry": 0.84, "Vzz_axis": "at right angles to c (towards a neighbouring Fe)", "isotope": "45Sc", "quadrupole_coupling_size_MHz": 2.79, "highest_NQR_line_MHz": 0.553}, "Sc2": {"Vzz_1e21_V_per_m2": -1.39, "asymmetry": 0.84, "Vzz_axis": "at right angles to c", "isotope": "45Sc", "quadrupole_coupling_size_MHz": 7.38, "highest_NQR_line_MHz": 1.46}, "Fe": {"Vzz_1e21_V_per_m2": 0.51, "asymmetry": 0.0}, "Sn": {"Vzz_1e21_V_per_m2": 5.13, "asymmetry": 0.0}}}, "ground_state": {"method": "r²SCAN", "program": "dft", "energy_above_hull_meV_per_atom": 34, "magnetic_order": "ferrimagnetic"}, "notes_on_the_results": {"notes": ["At Fe and Sn, a coarser mesh of k-points may change the gradient by up to a quarter, or by 0.04 × 10²¹ V/m² where it is small.", "Where the asymmetry is near 1, Vzz's sign and axis say little."]}, "run_times": {"this_property": ["r²SCAN single point with electric field gradients, 2 runs (9 atoms, spin-polarised): 83 s (1,296 k-points) and 99 s (2,541 k-points) on 16 vCPUs (AMD EPYC)."]}}